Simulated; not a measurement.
{"formula": "AgMn3O8", "space_group": "C2/m", "property": "electric field gradients and quadrupole couplings", "method": {"name": "r²SCAN+U (U = 1.7 eV on Mn)", "program": "dft", "known_error": "In our tests on 74 crystals, none a known magnet or with a U, 83 quadrupole couplings lay typically 10% from the measured ones, but small ones can be far off, and in four salts with nearly degenerate d orbitals Fe's Mössbauer splittings were mostly 1.6 to 3 times too large."}, "notes": ["The gradients are for atoms at rest. Vzz is the tensor's principal value of largest size. A coupling is the size of eQVzz/h, for the isotope's tabulated quadrupole moment Q (Stone, IAEA, INDC(NDS)-0833, 2021). A site's number counts its element's sites in the structure's order.", "The gradients are those of the magnetic state, whose order, uneven filling of the orbitals or slight distortion can give a site a gradient or an asymmetry that the structure's symmetry forbids. Where it makes a site's atoms differ, the largest is given. An NQR line leaves out the hyperfine field of that order, which would split it.", "The remaining notes are on the crystal's structure and ground state.", "r²SCAN+U can choose the wrong magnetic order, or give one to a crystal that really has none."], "caution": "Some of these results are doubtful; see the notes after them.", "structure": {"cell": {"a": 8.058, "b": 5.51, "c": 6.746, "beta": 91.73}, "sites": [["Ag", "2a", 0, 0, 0], ["Mn", "2c", 0, 0, 0.5], ["Mn", "4i", 0.36, 0, 0.2759], ["O", "4i", 0.2314, 0, 0.4681], ["O", "4i", 0.2563, 0, 0.0643], ["O", "8j", 0.0254, 0.2405, 0.7065]], "relaxed_in": "r²SCAN+U (U = 1.7 eV on Mn)", "starting_structure": "a guess, made by putting other elements into another crystal's structure, and relaxing or resizing it with learned potentials"}, "values": {"sites": {"Ag": {"Vzz_1e21_V_per_m2": 3.48, "asymmetry": 0.29}, "Mn1": {"Vzz_1e21_V_per_m2": -2.36, "asymmetry": 0.31, "Vzz_axis": "along a (towards a neighbouring O)", "isotope": "55Mn", "quadrupole_coupling_size_MHz": 18.8, "highest_NQR_line_MHz": 5.55}, "Mn2": {"Vzz_1e21_V_per_m2": 1.74, "asymmetry": 0.81, "Vzz_axis": "at 44° to its shortest bond (to O)", "isotope": "55Mn", "quadrupole_coupling_size_MHz": 13.9, "highest_NQR_line_MHz": 3.79}, "O1": {"Vzz_1e21_V_per_m2": 8.75, "asymmetry": 0.84, "isotope": "17O", "quadrupole_coupling_size_MHz": 5.42, "highest_NQR_line_MHz": 1.47}, "O2": {"Vzz_1e21_V_per_m2": 6.76, "asymmetry": 0.83, "isotope": "17O", "quadrupole_coupling_size_MHz": 4.18, "highest_NQR_line_MHz": 1.14}, "O3": {"Vzz_1e21_V_per_m2": 6.83, "asymmetry": 0.97, "isotope": "17O", "quadrupole_coupling_size_MHz": 4.23, "highest_NQR_line_MHz": 1.12}}}, "ground_state": {"method": "r²SCAN+U", "program": "dft", "energy_above_hull_meV_per_atom": 238, "magnetic_order": "ferrimagnetic", "kind_of_order_is_decided_in_this_method": false}, "notes_on_the_results": {"notes": ["By Löwdin's projections, Mn1's d orbitals hold 4.93 electrons, and dxy + dx²−y² − (dxz + dyz)/2 − dz² is −0.01, with z along the axis of Vzz; Mn2's d orbitals hold 5.08 electrons, and dxy + dx²−y² − (dxz + dyz)/2 − dz² is +0.02, with z along the axis of Vzz. These counts move charge from anions to cations, so they compare only between sites with like neighbours, and to about 0.03 electron. A positive imbalance makes Vzz more positive, but uneven p orbitals, which aren't counted, often outweigh it.", "At Ag, O1, O2 and O3, a coarser mesh of k-points may change the gradient by up to a quarter, or by 0.04 × 10²¹ V/m² where it is small.", "Where the asymmetry is near 1, Vzz's sign and axis say little.", "The remaining notes are on the crystal's structure and ground state.", "The magnetic order is undecided, since the lowest states are too close to rank with confidence.", "The gap depends on the order: in r²SCAN+U and on the same k-points, another state, with opposed spins and no net moment, has a gap of 0.21 eV.", "The electrons with a U may settle in several states, and this is the lowest that a search found in this cell.", "The crystal comes out as a metal with its U, which suits insulators: a U favours moments, and an order of charges or orbitals that would open a gap can be missed."]}, "run_times": {"this_property": ["r²SCAN+U single point with electric field gradients, 2 runs (12 atoms, spin-polarised): 56 s (576 k-points) and 74 s (1,280 k-points) on 16 vCPUs (AMD EPYC).", "r²SCAN+U single point (12 atoms, 576 k-points, spin-polarised): 58 s on 16 vCPUs (AMD EPYC).", "Together these used 50 vCPU-minutes."]}}